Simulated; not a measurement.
{"formula": "LaPoCl", "space_group": "P4/nmm", "property": "effective masses", "method": {"name": "r²SCAN+rVV10 without spin–orbit coupling or phonons, as the bare bands' conductivity masses, averaged over each edge's carriers at 300 K", "program": "The DFT code and BoltzTraP2 26.3.1", "known_error": "In our tests on two lead chalcogenides, of whose gaps spin–orbit coupling takes much, masses without it were about four times the measured ones or more."}, "notes": ["A carrier's mass is the harmonic mean over directions.", "The distance to the next band is the least at one k-point, among the states within 0.1 eV of the edge.", "Spin–orbit coupling splits a degenerate valence top, and can make the holes' density-of-states mass lighter.", "The remaining notes are on the crystal's structure and ground state.", "Nearly all the compounds of Po from which the hull is built are copies of like elements' compounds, so a missing competing phase is likelier than usual.", "The ground state's two gaps alone don't show whether spin–orbit coupling has inverted the bands.", "Without spin–orbit coupling, the gap in r²SCAN+rVV10 of a compound of Pb, Bi or Po can be far wider than the real one, as it is in PbTe and Bi₂Te₃.", "With spin–orbit coupling a gap in r²SCAN+rVV10 is usually too narrow, unless the bands are inverted, so it needn't be nearer the real one than the gap without."], "caution": "Some of these results are doubtful; see the notes after them.", "structure": {"origin_choice": 2, "cell": {"a": 4.589, "c": 8.436}, "sites": [["La", "2c", 0.25, 0.25, 0.2337], ["Po", "2c", 0.25, 0.25, 0.6369], ["Cl", "2a", 0.75, 0.25, 0]], "relaxed_in": "r²SCAN+rVV10", "starting_structure": "a guess, made by putting other elements into another crystal's structure, with its cell estimated from like compounds, by learned potentials and a fit to DFT's volumes"}, "values": {"electron_mass_mₑ": 0.46, "electron_masses_by_direction_mₑ": {"in the ab plane": 0.36, "along c": 1.0}, "electron_density_of_states_mass_mₑ": 0.5, "effective_density_of_conduction_states_at_300_K_per_cm3": 8.8e+18, "conduction_bottom_at": "Γ", "distance_to_the_next_conduction_band_eV": 0.81, "hole_mass_mₑ": 0.48, "hole_masses_by_direction_mₑ": {"in the ab plane": 0.35, "along c": 1.6}, "hole_density_of_states_mass_mₑ": 0.98, "effective_density_of_valence_states_at_300_K_per_cm3": 2.4e+19, "valence_top_at": "Γ", "distance_to_the_next_valence_band_eV": 0.0}, "ground_state": {"method": "r²SCAN+rVV10", "program": "dft", "energy_above_hull_meV_per_atom": 0, "magnetic_order": "none"}, "notes_on_the_results": {"notes": ["Spin–orbit coupling, which is left out, takes much of HSE06's gap, so the real masses may be far from these, and even several times lighter.", "Two bands meet at the valence top, to within 5 meV.", "Spin–orbit coupling may invert these bands, which would make these masses false."]}, "run_times": {"this_property": ["r²SCAN+rVV10 single point with band energies, 4 runs (6 atoms, 128 k-points): from 8 s (bands at 1 k-point) to 18 s (bands at 132 k-points) on 4 vCPUs (AMD EPYC), summing to 51 s.", "r²SCAN+rVV10 single point with band energies, 3 runs (6 atoms, 128 k-points): from 8 s (bands at 320 k-points) to 10 s (bands at 154 k-points) on 16 vCPUs, summing to 26 s.", "BoltzTraP2, band interpolation and Boltzmann transport (6 atoms, 4 bands, 394 irreducible k-points): 11 s on 4 vCPUs (Intel Xeon).", "Together these used 11 vCPU-minutes."]}}